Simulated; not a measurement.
{"formula": "K5O2Cl", "space_group": "I4/mcm", "property": "spin–orbit splittings at the band edges", "method": {"name": "r²SCAN with spin–orbit coupling", "program": "dft", "known_error": "In our tests on 11 semiconductors with no atom heavier than tellurium, r²SCAN's split-off energies were typically 5% under the measured ones (in Carrier and Wei, arXiv:cond-mat/0403409), while its gaps are usually too narrow, and its spin splittings have had only one test against measurement (Sakano et al., arXiv:1205.3005)."}, "notes": ["The bands, and so the gap, were made self-consistent with spin–orbit coupling, with no atom moved.", "The crystal has an inversion, which with time reversal keeps every level twofold, so no band's spins are split.", "The remaining notes are on the crystal's structure and ground state.", "The gap in r²SCAN is typically 20 to 30% too narrow, by our tests."], "structure": {"cell": {"a": 7.518, "c": 13.448}, "sites": [["K", "4c", 0, 0, 0], ["K", "16l", 0.1444, 0.6444, 0.1125], ["O", "8h", 0.337, 0.837, 0], ["Cl", "4a", 0, 0, 0.25]], "relaxed_in": "r²SCAN", "starting_structure": "a calculated one from the Open Quantum Materials Database"}, "values": {"r²SCAN_gap_without_the_coupling_eV": 1.47, "r²SCAN_gap_with_the_coupling_eV": 1.46, "valence_top_at": "Γ", "conduction_bottom_at": "Γ", "valence_spin_splitting_meV": 0, "valence_spin_splitting_coefficient_α_eV_Å": 0, "conduction_spin_splitting_meV": 0, "conduction_spin_splitting_coefficient_α_eV_Å": 0}, "ground_state": {"method": "r²SCAN", "program": "dft", "energy_above_hull_meV_per_atom": 35, "magnetic_order": "none"}, "notes_on_the_results": {"notes": ["Without the coupling, neither edge is a threefold level that lies clear of the other bands, so no split-off energy is given."]}, "run_times": {"this_property": ["r²SCAN+SOC single point with band energies (16 atoms, 3×3×3 k-mesh, with a search for the band edges over many further k-points): 20 s on 16 vCPUs (Intel Xeon)."]}}